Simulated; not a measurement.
{"formula": "Zn5Ga", "space_group": "Amm2", "property": "electric field gradients and quadrupole couplings", "method": {"name": "r²SCAN", "program": "dft", "known_error": "In our tests on 74 crystals, 83 quadrupole couplings of various elements lay typically 10% from the measured ones, and within 25% four times in five, though small ones can be far off."}, "notes": ["The gradients are for atoms at rest. Vzz is the tensor's principal value of largest size. A coupling is the size of eQVzz/h, for the isotope's tabulated quadrupole moment Q (Stone, IAEA, INDC(NDS)-0833, 2021). A site's number counts its element's sites in the structure's order."], "structure": {"cell": {"a": 5.156, "b": 2.627, "c": 13.467}, "sites": [["Zn", "2a", 0, 0, 0], ["Zn", "2a", 0, 0, 0.3329], ["Zn", "2a", 0, 0, 0.6664], ["Zn", "2b", 0.5, 0, 0.1097], ["Zn", "2b", 0.5, 0, 0.772], ["Ga", "2b", 0.5, 0, 0.441]], "relaxed_in": "r²SCAN", "starting_structure": "a calculated one, made by putting other elements into a structure from the Materials Project or the Crystallography Open Database and relaxing it with the learned potential PET-OMat"}, "values": {"sites": {"Zn1": {"Vzz_1e21_V_per_m2": 5.78, "asymmetry": 0.24, "isotope": "67Zn", "quadrupole_coupling_size_MHz": 17.1, "highest_NQR_line_MHz": 5.06}, "Zn2": {"Vzz_1e21_V_per_m2": 5.93, "asymmetry": 0.03, "isotope": "67Zn", "quadrupole_coupling_size_MHz": 17.5, "highest_NQR_line_MHz": 5.25}, "Zn3": {"Vzz_1e21_V_per_m2": 5.8, "asymmetry": 0.17, "isotope": "67Zn", "quadrupole_coupling_size_MHz": 17.1, "highest_NQR_line_MHz": 5.11}, "Zn4": {"Vzz_1e21_V_per_m2": 5.26, "asymmetry": 0.13, "isotope": "67Zn", "quadrupole_coupling_size_MHz": 15.5, "highest_NQR_line_MHz": 4.64}, "Zn5": {"Vzz_1e21_V_per_m2": 4.94, "asymmetry": 0.26, "isotope": "67Zn", "quadrupole_coupling_size_MHz": 14.6, "highest_NQR_line_MHz": 4.32}, "Ga": {"Vzz_1e21_V_per_m2": 6.96, "asymmetry": 0.45, "Vzz_axis": "along a", "isotope": "69Ga", "quadrupole_coupling_size_MHz": 28.8, "highest_NQR_line_MHz": 14.9}}}, "ground_state": {"method": "r²SCAN", "program": "dft", "energy_above_hull_meV_per_atom": 51, "magnetic_order": "none"}, "notes_on_the_results": {"notes": ["By Löwdin's projections, Ga's p orbital along the axis of Vzz holds 1.04 electrons, and the two across it 1.02 each on average. These counts move charge from anions to cations, so they compare only between sites with like neighbours, and to about 0.03 electron. In our tests an imbalance of under 0.2 electron followed the gradient poorly.", "At Zn1, Zn2, Zn3, Zn4 and Zn5, a coarser mesh of k-points may change the gradient by up to a quarter, or by 0.04 × 10²¹ V/m² where it is small."]}, "run_times": {"this_property": ["r²SCAN single point with electric field gradients (6 atoms, 4,500 k-points): 49 s on 16 vCPUs (Intel Xeon).", "r²SCAN single point with electric field gradients (6 atoms, 2,112 k-points): 55 s on 4 vCPUs (AMD EPYC).", "r²SCAN single point (6 atoms, 960 k-points): 22 s on 4 vCPUs (AMD EPYC).", "Together these used 18 vCPU-minutes."]}}